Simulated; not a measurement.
{"formula": "HfO2", "space_group": "P4_2/nmc", "property": "point defect", "of": {"defect": "interstitial Si"}, "method": {"name": "DD-RSH-CAM supercell at one k-point, with the atoms relaxed from where r²SCAN left them after a search in PBEsol, and corrected for its size", "program": "VASP 6.6.1, with our DFT code for the band gap and the permittivities, and pydefect 0.10.1 for the correction", "known_error": "This sort of defect wasn't checked systematically, but donors' levels deeper than 0.1 eV were 0.4 eV from measured ones on average, and anion vacancies' 0.2 eV; those tests had no relaxation in the hybrid. This method failed a later check on impurities of many sorts, though it would have passed without the cases in Ge. It missed 6 of 24 measured levels, and we allowed at most a fifth. With each missed one put at a band edge, it was off by 19% of the gap on average, and a guess of mid-gap by 28%. That leaves out 82 more, which it hadn't settled or hadn't been run for. Of the 17 in hosts other than Ge it missed 3, and was off by 14%, against that guess's 25%."}, "notes": ["Charges from +4 to −4 were calculated, in a supercell of 60 atoms whose images lie 9.5 Å apart. There, at one mean-value k-point, away from Γ, VASP relaxed 29 defect structures with PBEsol, and then, with r²SCAN, the best at each charge that the defect held. A relaxation stops, often at its first step in the second functional, once it is predicted to gain under 4 meV more in the first or 8 meV in the second, and that gain is counted. One that runs out of steps may have up to 50 meV left. The size correction (after Kumagai and Oba) uses a static permittivity of 17 to 174 by axis.", "Each charge's spin was chosen at a k-point that splits degenerate levels, and in PBEsol unless another came close there, so a higher one may be the true one. Only its likeliest places were calculated, so a lower one may have been missed. Only the nearest neighbours are listed, so longer bonds may be left out.", "The remaining notes are on the crystal's structure and ground state.", "The gap in r²SCAN is typically 20 to 30% too narrow, by our tests."], "caution": "Some of these results are doubtful; see the notes after them.", "structure": {"origin_choice": 2, "cell": {"a": 3.577, "c": 5.203}, "sites": [["Hf", "2a", 0.75, 0.25, 0.75], ["O", "4d", 0.25, 0.25, 0.0539]], "relaxed_in": "r²SCAN", "starting_structure": "a calculated one from the Materials Project"}, "values": {"stable_charges": null, "transition_levels": null}, "ground_state": {"method": "r²SCAN", "program": "our DFT code", "energy_above_hull_meV_per_atom": 48, "magnetic_order": "none"}, "notes_on_the_results": {"notes": ["The defect's levels aren't settled, since at a charge of +2, +1, 0, −1, −2, −3 and −4 the whole cell rearranged. Started from the same rearrangement, the perfect supercell gains nothing that matters in PBEsol, so the rearrangement is the defect's own, and reaches too far for this cell. The study goes on without counting those runs of the defect, so none of the numbers below is settled. That leaves no calculated state at a charge of −1, −3 and −4, though one there may be stable. It may lie far lower, so any formation energy below may be far too high, and any charge beyond those that were calculated is a guess.", "VASP then relaxed the perfect cell and 14 of the defect's structures in DD-RSH-CAM, on the same lattice. The perfect cell's atoms moved by up to 0.02 Å, which gained 0.03 eV, and the defect's structures were given the same moves beforehand. The valence-band top is the perfect cell's highest level, moved by r²SCAN's step from its k-point to the true top. The gap of 7.40 eV is DD-RSH-CAM's by our DFT code on r²SCAN's structure, plus the 0.03 eV by which relaxing widened it at the cell's k-point. These values leave out spin–orbit coupling, which hardly changes the ground state's gap. DD-RSH-CAM's share of exact exchange falls from 100% at short range to 21% at long range, which is the inverse of the crystal's electronic permittivity, and is half way between at 0.3 Å. Where a band edge is made of d levels whose shell isn't full, DD-RSH-CAM's gap can be far too wide: by 1 to 3 eV in the monoxides from MnO to NiO (Liu et al., 2020, J. Phys.: Condens. Matter 32, 015502). In our tests it is 0.7 eV too wide in TiO₂, whose shell is empty, and in LiCoO₂, whose cobalt has no moment, it is 6.5 eV where HSE06 gives 4.2.", "As the Fermi level rises through the gap, the defect's charge goes from +4 to +2, then −2. (+4/+2) lies 5.54 eV above the valence-band top and 1.86 eV below the conduction-band bottom. It takes more than one electron at once (negative U), and there the charge +3 lies 0.25 eV higher. (+2/−2) isn't settled: at a charge of −1, a state that holds its hole may be missing. Whatever that state's energy, the charges 0 and −2 cross 5.43 eV above the valence-band top and 1.96 eV below the conduction-band bottom. The charge of +2 may not be stable at all, since the state at a charge of −1 may lie lower.", "Counting from the valence-band top, the study from r²SCAN's energies, in HSE06's gap of 6.4 eV, has (+4/−2) unsettled at 4.83 eV.", "At a charge of +2, it has 3 O at 1.65 to 1.74 Å, and one Hf atom has moved 1.7 Å away from it. At a charge of +4, it has 6 O at 1.72 to 1.83 Å, and one Hf atom has moved 0.7 Å away from it. At a charge of −2, it has 1 O at 1.78 Å, and one O atom has moved 1.6 Å away from it.", "The defect's own relaxation in DD-RSH-CAM gained 0.04 eV at +4, 0.25 eV at +3, 0.15 eV at +2, 0.23 eV at +1, 0.06 eV at 0 and 0.08 eV at −2.", "At a charge of +2 the defect can capture a hole from the valence-band top, which frees 5.29 eV. Its luminescence isn't settled, since its levels aren't, so these numbers are only for information. The atoms then rearrange, by 33.6 amu^½ Å in mass-weighted distance, and give 3.05 eV to phonons, so the emission peaks at 2.24 eV. Of that relaxation, 0.23 eV is the correction for the cell's size, mostly for the ions' polarisation beyond it. The motion and its forces are only those within the cell. An atom moves by 1.5 Å or more, so that distance is too long if a like site lies nearer. By the forces that set off that motion, the phonons' mean energy is 42 meV, and so the Huang–Rhys factor is 73. That makes the band 0.84 eV wide at half its height in the cold, and 1.03 eV at 300 K. The two states' parabolas cross 0.41 eV up, which is the classical barrier to capture without light. Any error in DD-RSH-CAM's gap passes into these energies. This capture is at the level (+3/+2), 5.29 eV above the valence-band top and 2.11 eV below the conduction-band bottom. That isn't among the levels above, since the state at a charge of +3 misses being stable by 0.25 eV where it comes nearest. In that state, with one unpaired electron and 54% of the atoms' spin on one Hf, it has 4 O at 1.70 Å.", "At a charge of +3, +2, +1, 0, −1, −2, −3 and −4 at least one starting structure didn't settle, or rearranged the whole cell, and is left out.", "These further numbers aren't settled. States at a charge of +2, +1, 0, −1, −2, −3 and −4 aren't counted, since the whole cell rearranged before the hybrid's own relaxation. If they are counted, then by DD-RSH-CAM's own states, at +4, +3, +2, +1, 0, −1, −2, −3 and −4, the metastable (−1/−2) lies 2.51 eV below the conduction-band bottom, (+4/+2) lies 2.08 eV below the conduction-band bottom, (+2/−4) lies 1.88 eV below the conduction-band bottom, the uncounted state at a charge of +1 misses being stable by 0.56 eV, the uncounted state at a charge of 0 misses being stable by 0.33 eV, the uncounted state at a charge of −1 misses being stable by 0.94 eV, the uncounted state at a charge of −2 misses being stable by 0.31 eV and the uncounted state at a charge of −3 misses being stable by 0.89 eV.", "No functional gave this defect settled charges or levels, so there are none to compare.", "The remaining notes are on the crystal's structure and ground state.", "The crystal lies 48 meV per atom above another structure of this formula, a measured one (COD 1528988) in space group P2_1/c."]}, "run_times": {"this_property": ["Our DFT code, r²SCAN DFPT permittivity and Born charges with their ground state (6 atoms, 150 k-points, further k-points of its own for the field's response): 22 s on 4 vCPUs (Intel Xeon).", "Our DFT code, RPA@r²SCAN dielectric matrix at one q-point with its ground state (6 atoms, 8 k-points, 597 empty bands, 150 eV screening cutoff): 4 s on 4 vCPUs (AMD EPYC).", "Our DFT code, DD-RSH-CAM single point (6 atoms, 72 k-points): 6 s on 16 vCPUs (AMD EPYC).", "Our DFT code, DD-RSH-CAM's screened stand-in single point with band energies (6 atoms, 72 k-points, bands at 3 k-points): 11 s on 16 vCPUs (AMD EPYC).", "Our DFT code, r²SCAN single point (6 atoms, 150 k-points): 5 s on 4 vCPUs (AMD EPYC).", "Our DFT code, HSE06 single point with band energies (6 atoms, 72 k-points, bands at 3 k-points): 16 s on 16 vCPUs (AMD EPYC).", "Our DFT code, r²SCAN single point with band energies (6 atoms, 256 k-points, bands at 4 k-points): 7 s on 4 vCPUs (AMD EPYC).", "Our DFT code, r²SCAN DFPT Γ-point phonons, permittivity and Born charges with their ground state (6 atoms, 150 k-points, further k-points of its own for the field's response): 28 s on 4 vCPUs (AMD EPYC).", "pydefect, finite-size charge corrections, 57 runs: 2 to 7 s each on 4 vCPUs, summing to 2.6 min.", "Its runs, timed or not, include those on the perfect crystal, and the semilocal search for the defect's structures."]}}